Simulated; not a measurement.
{"formula": "FeV2Se4", "space_group": "C2/m", "property": "relaxed structure and formation energy", "method": {"name": "r²SCAN", "program": "dft", "known_error": "On magnetic metals in our tests, it missed measured formation enthalpies by 0.08 eV per atom and volumes by 2% on average. Its competing phases and elements may have used any of our builds. Put on one zero, their energies agreed within 0.13 meV per atom in nine of ten, but about one magnetic run in fifty ended in another state."}, "notes": ["A learned potential took the relaxation's first steps, and DFT finished it. No distortion of lower symmetry was looked for, except any that an order of spins or orbitals brings, so the crystal may be unstable against one.", "The hull is built from a list of measured and predicted phases of these elements, in the same method. Most of those were relaxed by a learned potential and then loosely by DFT, which in a few left the potential's cell as it was.", "In our tests the cohesive energies of 22 transition metals missed by 0.4 eV per atom on average, and a compound carries its elements' errors in proportion.", "A label such as Se1 counts that element's sites, in the structure's order.", "The formation energy is relative to ferromagnetic bcc Fe, bcc V and trigonal Se.", "r²SCAN can give a metal moments that are too large, or that the real one lacks, and can choose the wrong order."], "caution": "Some of these results are doubtful; see the notes after them.", "values": {"formation_energy_eV_per_atom": -0.804, "energy_above_hull_meV_per_atom": 37, "cohesive_energy_eV_per_atom": 4.25, "band_gap_eV": 0.0, "states_at_fermi_level_per_eV_per_atom": 0.19, "unenhanced_sommerfeld_coefficient_mJ_per_K2_per_mol_of_atoms": 0.44, "density_g_per_cm3": 5.81, "volume_Å3_per_atom": 19.32, "magnetic_order": "antiferromagnetic", "kind_of_order_is_decided_in_this_method": true, "net_moment_μB_per_formula_unit": 0.0, "dimensions_of_bonding": 3, "is_polar": false, "nearest_neighbours_Å": {"V–Se": 2.48, "Fe–Se": 2.56}, "neighbours": {"Fe": "6 Se (2 at 2.56 and 4 at 2.61 Å) and 2 V at 2.92 Å [FeSe₆ octahedron]", "V": "6 Se at 2.48 to 2.70 Å, 1 Fe at 2.92 Å and 2 V at 3.31 Å [VSe₆ octahedron, angles 80 to 98°]", "Se1": "3 V (1 at 2.48 and 2 at 2.54 Å) and 1 Fe at 2.56 Å", "Se2": "2 Fe at 2.61 Å and 3 V (2 at 2.62 and 1 at 2.70 Å)"}, "shortest_distances_of_other_pairs_Å": {"Fe–Fe": 3.66}, "lowest_mixture_of_other_formulas": [{"formula": "V3Se4", "space_group": "C2/m", "share_of_atoms": 0.562, "formation_energy_eV_per_atom": -1.047, "structure_is_from": "the Materials Project"}, {"formula": "Fe4Se5", "space_group": "P4/n", "share_of_atoms": 0.321, "formation_energy_eV_per_atom": -0.429, "structure_is_from": "our own calculations"}, {"formula": "V5Se8", "space_group": "C2/m", "share_of_atoms": 0.116, "formation_energy_eV_per_atom": -0.98, "structure_is_from": "the Materials Project"}], "energy_above_that_mixture_meV_per_atom": 37}, "structure": {"cell": {"a": 13.112, "b": 3.661, "c": 6.394, "beta": 118.18}, "sites": [["Fe", "2a", 0, 0, 0], ["V", "4i", 0.2514, 0, 0.2862], ["Se", "4i", 0.1153, 0, 0.4535], ["Se", "4i", 0.366, 0, 0.0299]], "relaxed_in": "r²SCAN", "before_relaxation": {"source": "a calculated one from the Materials Project", "space_group": "C2/m", "cell": {"a": 13.218, "b": 3.356, "c": 6.186, "beta": 116.42}, "sites": [["Fe", "2a", 0, 0, 0], ["V", "4i", 0.255, 0, 0.3154], ["Se", "4i", 0.105, 0, 0.4432], ["Se", "4i", 0.3604, 0, 0.025]]}}, "notes_on_the_results": {"notes": ["The states at the Fermi level are averaged over about 0.1 eV. Its bands overlap so little that this average may be what gives it most of them, so they and the Sommerfeld coefficient are only rough.", "Through its 6 Se, Fe shares faces with 2 V, edges with 2 Fe, and corners with 12 V. Through its 6 Se, V shares a face with 1 Fe, edges with 6 V, and corners with 6 Fe.", "Another structure of this formula, one from the Materials Project in space group Cm, lies 12 meV per atom below the crystal. That structure has a formation energy of −0.816 eV per atom and 19.2 Å³ per atom, and is listed with 7 atoms in its primitive cell. On its own mesh of k-points, that structure's gap is 0.2 eV in r²SCAN (a full calculation may find another magnetic order, and a gap that differs by about 1 eV).", "In its magnetic order, a distortion strains the crystal by up to 1.2% and shifts atoms by up to 0.05 Å, which is averaged out in the structure that is given. Before that averaging, V has 6 Se at 2.48 to 2.70 Å.", "It has no gap, as the valence and conduction bands overlap, by at least 0.08 eV.", "Its bands, in r²SCAN, touch or overlap only slightly, and that functional can close a real gap."]}, "run_times": {"relaxation_and_ground_state": ["The learned potential PET-OMat, first guess at the structure, which DFT may not use (7 atoms): 9 s on 4 vCPUs (Intel Xeon).", "r²SCAN single point, 9 runs (7 atoms): from 7 s (135 k-points, light settings) to 23 s (288 k-points, spin-polarised) on 4 vCPUs, summing to 2.1 min.", "r²SCAN single point, 23 runs (spin-polarised): from 5 s (14 atoms, 72 k-points, light settings) to 52 s (14 atoms, 384 k-points) on 16 vCPUs, summing to 4.5 min.", "r²SCAN relaxation, 5 runs (spin-polarised): from 6 s (7 atoms, 135 k-points, 2 steps) to 50 s (14 atoms, 180 k-points, 6 steps) on 16 vCPUs (AMD EPYC), summing to 2.3 min.", "r²SCAN single point with band energies, 3 runs (14 atoms, 384 k-points, spin-polarised): from 49 s (bands at 75 k-points) to 2.1 min (bands at 474 k-points) on 16 vCPUs (AMD EPYC), summing to 3.8 min.", "Together these used 3.0 vCPU-hours."]}}